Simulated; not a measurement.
{"formula": "BaCuGa3", "space_group": "Cmcm", "property": "relaxed structure and formation energy", "method": {"name": "r²SCAN", "program": "dft", "known_error": "On alloys and other crystals with few anions or none in our tests, it missed measured formation enthalpies by 0.05 eV per atom and volumes by 1.5% on average. Its competing phases and elements may have used any of our builds. Put on one zero, their energies agreed within 0.13 meV per atom in nine of ten, but about one magnetic run in fifty ended in another state."}, "notes": ["A learned potential took the relaxation's first steps, and DFT finished it. No distortion of lower symmetry was looked for, except any that an order of spins or orbitals brings, so the crystal may be unstable against one.", "The hull is built from a list of measured and predicted phases of these elements, in the same method. Most of those were relaxed by a learned potential and then loosely by DFT, which in a few left the potential's cell as it was.", "In our tests the cohesive energies of 22 transition metals missed by 0.4 eV per atom on average, and a compound carries its elements' errors in proportion.", "The states at the Fermi level are averaged over about 0.1 eV.", "A label such as Ga1 counts that element's sites, in the structure's order.", "The formation energy is relative to bcc Ba, fcc Cu and α-Ga.", "Our list of phases has no other structure of this formula, so none was compared."], "structure": {"cell": {"a": 6.392, "b": 10.752, "c": 6.179}, "sites": [["Ba", "4c", 0, 0.243, 0.25], ["Cu", "4c", 0, 0.8876, 0.25], ["Ga", "4c", 0, 0.6436, 0.25], ["Ga", "8e", 0.2577, 0, 0]], "relaxed_in": "r²SCAN", "before_relaxation": {"source": "a calculated one from the Alexandria database", "space_group": "Cmcm", "cell": {"a": 6.398, "b": 10.909, "c": 6.294}, "sites": [["Ba", "4c", 0, 0.2492, 0.25], ["Cu", "4c", 0, 0.8806, 0.25], ["Ga", "4c", 0, 0.6414, 0.25], ["Ga", "8e", 0.2464, 0, 0]]}}, "values": {"formation_energy_eV_per_atom": -0.392, "energy_above_hull_meV_per_atom": 42, "cohesive_energy_eV_per_atom": 3.28, "band_gap_eV": 0.0, "states_at_fermi_level_per_eV_per_atom": 0.38, "unenhanced_sommerfeld_coefficient_mJ_per_K2_per_mol_of_atoms": 0.89, "density_g_per_cm3": 6.41, "volume_Å3_per_atom": 21.23, "magnetic_order": "none", "dimensions_of_bonding": 3, "is_polar": false, "nearest_neighbours_Å": {"Cu–Ga": 2.56, "Ba–Ga": 3.32}, "neighbours": {"Ba": "12 Ga at 3.32 to 3.52 Å and 4 Cu (2 at 3.39 and 2 at 3.55 Å)", "Cu": "5 Ga (4 at 2.56 and 1 at 2.62 Å) and 4 Ba (2 at 3.39 and 2 at 3.55 Å)", "Ga1": "1 Cu at 2.62 Å, 4 Ga at 2.68 Å and 4 Ba (2 at 3.32 and 2 at 3.37 Å)", "Ga2": "2 Cu at 2.56 Å, 6 Ga (2 at 2.68 and 4 at 3.09 to 3.29 Å) and 4 Ba (2 at 3.45 and 2 at 3.52 Å)"}, "shortest_distances_of_other_pairs_Å": {"Cu–Cu": 3.92}, "lowest_mixture_of_other_formulas": [{"formula": "BaCu2Ga3", "space_group": "Cmcm", "share_of_atoms": 0.6, "formation_energy_eV_per_atom": -0.367, "structure_is_from": "OQMD"}, {"formula": "BaGa4", "space_group": "I4/mmm", "share_of_atoms": 0.25, "formation_energy_eV_per_atom": -0.509, "structure_is_from": "the Materials Project"}, {"formula": "BaGa2", "space_group": "P6/mmm", "share_of_atoms": 0.15, "formation_energy_eV_per_atom": -0.577, "structure_is_from": "the Materials Project"}], "energy_above_that_mixture_meV_per_atom": 42}, "notes_on_the_results": {"notes": ["No moments survive from a start with parallel spins."]}, "run_times": {"relaxation_and_ground_state": ["The learned potential PET-MAD, first guess at the structure, which DFT may not use (10 atoms): 12 s on 4 vCPUs (AMD EPYC).", "r²SCAN single point, 4 runs (10 atoms): from 12 s (144 k-points, light settings) to 24 s (448 k-points) on 4 vCPUs (AMD EPYC), summing to 70 s.", "r²SCAN relaxation, 2 runs (10 atoms): 18 s (180 k-points, 9 steps) and 21 s (448 k-points, 6 steps) on 16 vCPUs (AMD EPYC).", "r²SCAN single point with band energies (10 atoms, 240 k-points, bands at 186 k-points): 18 s on 16 vCPUs (AMD EPYC).", "Together these used 21 vCPU-minutes."]}}